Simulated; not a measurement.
{"formula": "Y2Fe14B", "space_group": "P4_2/mnm", "property": "relaxed structure and ground state", "method": {"name": "MS2", "program": "VASP 6.6.1", "in_general": "The crystal is relaxed with density functional theory in VASP, a plane-wave PAW code, using MS2, a meta-GGA functional, with spin. DFT starts from a learned potential's guess (PET-MAD or PET-OMat) where that lies near the starting structure, and from the starting structure too where the guess goes far. A few collinear magnetic orders are tried wherever a moment survives, and the relaxation keeps the starting symmetry unless such an order lowers it. All this is at 0 K, for perfectly ordered crystals, without zero-point energy, spin–orbit coupling, a Hubbard U or long-range dispersion forces. VASP gives the energies, forces and stresses, and our own optimiser moves the atoms and the cell, with the stress corrected for the finite cutoff. In our tests, runs on one structure settled in states up to 0.17 eV per atom apart, and volumes were up to 8% too small.", "caveats": ["In our tests on magnetic metals, MS2's runs in VASP on one structure settled in states up to 0.17 eV per atom apart."]}, "values": {"volume_Å3_per_atom": 13.01, "density_g_per_cm3": 7.29, "formation_energy_eV_per_atom": -0.03, "band_gap_eV": 0.0, "magnetic_order": "ferromagnetic", "net_spin_moment_μB_per_formula_unit": 31.66, "largest_atomic_spin_moment_μB": 2.81}, "structure": {"cell": {"a": 8.637, "c": 11.855}, "sites": [["Y", "4f", 0.1412, 0.1412, 0], ["Y", "4g", 0.2661, 0.7339, 0], ["Fe", "4c", 0, 0.5, 0], ["Fe", "4e", 0, 0, 0.3842], ["Fe", "8j", 0.1825, 0.1825, 0.254], ["Fe", "8j", 0.403, 0.403, 0.2989], ["Fe", "16k", 0.0373, 0.6408, 0.1751], ["Fe", "16k", 0.0669, 0.7243, 0.3725], ["B", "4f", 0.3736, 0.3736, 0]], "relaxed_in": "MS2", "starting_structure": "a measured one from the Crystallography Open Database", "before_relaxation": {"space_group": "P4_2/mnm", "cell": {"a": 8.758, "c": 12.005}, "sites": [["Y", "4f", 0.143, 0.143, 0], ["Y", "4g", 0.27, 0.73, 0], ["Fe", "4c", 0, 0.5, 0], ["Fe", "4e", 0, 0, 0.385], ["Fe", "8j", 0.182, 0.182, 0.254], ["Fe", "8j", 0.402, 0.402, 0.295], ["Fe", "16k", 0.037, 0.64, 0.176], ["Fe", "16k", 0.067, 0.724, 0.372], ["B", "4f", 0.377, 0.377, 0]]}}, "measured": ["Measured at an unlisted temperature: a = 8.758 Å and c = 12.005 Å (Journal of the Less Common Metals, 1987; COD 1008997). The relaxed volume is 4.0% smaller. In the measured cell, the relaxed fractional coordinates put every atom within 0.05 Å of its measured place."], "notes_on_the_results": {"notes": ["Relaxed Y₂Fe₁₄B: space group P4_2/mnm, 68 atoms in the primitive cell, 13.01 Å³ per atom, 7.29 g/cm³", "Neighbours: Y1 has 1 B at 2.84 Å, 16 Fe at 3.03 to 3.33 Å and 3 Y (1 at 3.45 and 2 at 3.68 Å). Y2 has 16 Fe at 2.98 to 3.17 Å, 2 B at 3.25 Å and 2 Y at 3.68 Å. Fe1 has 8 Fe (4 at 2.43 and 4 at 2.52 Å) and 4 Y (2 at 3.06 and 2 at 3.33 Å). Fe2 has 2 B at 2.07 Å (97° apart), 9 Fe at 2.45 to 2.74 Å and 2 Y at 3.17 Å. Fe3 has 12 Fe at 2.59 to 2.75 Å and 2 Y at 2.98 and 3.05 Å. Fe4 has 9 Fe at 2.34 to 2.75 Å and 3 Y (1 at 3.15 and 2 at 3.17 Å). Fe5 has 10 Fe at 2.34 to 2.61 Å and 2 Y at 2.98 and 3.20 Å [icosahedron]. Fe6 has 1 B at 2.05 Å, 9 Fe at 2.41 to 2.70 Å and 2 Y at 3.03 Å [1 more Fe at 3.02 Å]. B has 6 Fe (4 at 2.05 and 2 at 2.07 Å) and 3 Y (1 at 2.84 and 2 at 3.25 Å).", "Formation energy: −0.030 eV per atom, from hcp Y (space group P6_3/mmc, ferromagnetic in MS2, unlike the real metal), ferromagnetic bcc Fe (space group Im-3m) and α-rhombohedral B (space group R-3m).", "Magnetism: undecided, since a doubled cell would be over our limit of 80 atoms, and so no order that alternates from cell to cell was tried. The results here are for the lowest order that was found without doubling the cell, which is ferromagnetic, with a net moment of 31.66 μB per formula unit (μ₀M = 1.669 T). There too, the lowest states are too close to rank with confidence. The moments within atomic spheres, whose radii are about 0.4 of each atom's shortest bond and so grow with it, are Y1 −0.22, Y2 −0.23, Fe1 2.32, Fe2 2.09, Fe3 2.81, Fe4 2.21, Fe5 2.42, Fe6 2.27, B −0.20 μB.", "This is the lowest state found from ten collinear starts (four more did not converge). On the structure relaxed from parallel spins, rougher runs with fewer k-points give the states these energies in meV per Fe, by the share of pairs that are opposed: parallel, 0; parallel with other moments on Fe, +1.4; parallel on Fe1, Fe3, Fe4, Fe5 and Fe6 with Fe2 opposed, +31; all of Fe4–Fe5 at 2.34 Å, none of Fe1–Fe5 at 2.43 Å and none of Fe2–Fe6 at 2.45 Å (0.3 to 2.8 μB on Fe), +49. With the full k-points, the best other state lies 51 meV per Fe higher. The list leaves out further states, from +38 up.", "Band gap (MS2): none, so it is a metal. The density of states at the Fermi level, averaged over about 0.1 eV, is 0.36 per eV per atom. Its spin polarisation is 11%, in favour of the majority spin."]}, "run_times": {"this_calculation": ["The learned potential PET-OMat, first guess at the structure, which DFT may not use (68 atoms): 11 s on 4 vCPUs (AMD EPYC).", "VASP, MS2 single point, 11 runs (68 atoms, light settings): from 1.7 h (8 k-points, spin-polarised) to 5.1 h (36 k-points, spin-polarised) on 16 vCPUs (AMD EPYC), summing to 43 h.", "VASP, MS2 single point, 4 runs (68 atoms, 64 k-points, spin-polarised): 4.7 to 9.9 h each on 32 vCPUs (AMD EPYC), summing to 28 h.", "The learned potential PET-OMat, finite-difference Hessian to precondition DFT's relaxation, 5 runs (68 atoms): 15 to 18 s each on 4 vCPUs (AMD EPYC), summing to 84 s.", "VASP, MS2 relaxation (68 atoms, 36 k-points, spin-polarised, 4 steps): 9.3 h on 32 vCPUs (AMD EPYC).", "VASP, MS2 single point, unfinished, 4 runs (68 atoms, 36 k-points, spin-polarised, light settings): 6.0 h each on 16 vCPUs (Intel Xeon), summing to 24 h.", "VASP, MS2 single point, unfinished (68 atoms, 64 k-points, spin-polarised): 10 h on 32 vCPUs (AMD EPYC).", "VASP, MS2 relaxation, unfinished, 4 runs (68 atoms, 36 k-points, spin-polarised): 5.0 to 10 h each on 32 vCPUs (AMD EPYC), summing to 30 h.", "VASP, MS2 single point with band energies (68 atoms, 64 k-points, bands at 42 k-points, spin-polarised): 9.0 h on 32 vCPUs (AMD EPYC).", "Together these used 3822 vCPU-hours."]}}